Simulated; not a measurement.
{"material": "amorphous Al₆₈La₃₂ oxide", "nominal_atomic_percent": {"Al": 27.2, "La": 12.8, "O": 60.0}, "how_its_cells_were_made": "The learned potential PET-MAD-S 1.6 cooled 6 melts of about 100 atoms (starting temperature 3400 to 3700 K) at 74 to 81 K/ps, with its pressure corrected to DFT's, to 45% of their starting temperature, and then to 300 K in a few ps. VASP, in r²SCAN+rVV10 without spin, then relaxed each glass's atoms and volume at 0 K. Springs kept the hot anions from pairing. So fast a quench leaves more disorder than a real glass has, and the composition may really crystallise or unmix.", "cell": "Number 3 of 6. One cell's values scatter about the glass's.", "atoms_in_the_cell": {"Al": 27, "La": 13, "O": 60}, "structure": {"method": "A learned potential's quench, last relaxed in r²SCAN+rVV10 by our DFT code.", "cubic_cell_side_angstrom": 10.896, "positions_angstrom": {"Al": [[3.04, 2.69, 1.81], [5.31, 0.98, 7.99], [8.94, 8.22, 6.89], [8.25, 0.31, 8.53], [1.33, 0.45, 1.84], [8.77, 7.93, 0.34], [10.18, 1.55, 4.24], [1.53, 3.98, 6.76], [6.67, 8.78, 2.15], [4.92, 0.32, 2.29], [4.99, 3.93, 3.5], [0.65, 9.56, 0.04], [2.48, 0.93, 7.32], [4.32, 4.84, 0.61], [7.85, 3.33, 4.11], [10.56, 10.88, 6.83], [4.68, 6.87, 2.54], [9.16, 2.92, 6.91], [4.07, 1.59, 5.0], [5.94, 9.04, 7.76], [0.77, 8.34, 5.93], [5.78, 2.22, 0.01], [1.97, 4.47, 10.01], [7.44, 3.15, 8.96], [0.15, 3.41, 2.28], [0.26, 1.46, 9.63], [3.6, 5.95, 5.31]], "La": [[9.98, 9.02, 3.32], [7.27, 10.83, 5.13], [10.48, 5.37, 4.71], [8.55, 1.01, 1.21], [1.52, 6.7, 1.51], [4.0, 9.53, 10.82], [2.63, 7.22, 8.42], [4.56, 4.06, 7.58], [3.69, 9.34, 4.75], [6.29, 6.57, 9.6], [8.23, 4.99, 1.38], [6.98, 6.31, 5.42], [10.18, 5.61, 8.58]], "O": [[5.19, 1.77, 6.39], [4.39, 6.36, 6.87], [3.74, 0.3, 8.37], [2.09, 5.08, 5.5], [7.79, 1.79, 7.7], [4.51, 2.99, 0.86], [0.85, 0.42, 0.07], [5.93, 0.7, 0.89], [9.42, 0.91, 9.71], [5.55, 2.28, 9.15], [0.51, 7.51, 4.39], [3.82, 5.06, 9.76], [9.1, 10.09, 7.47], [7.42, 2.79, 10.74], [1.96, 8.79, 10.09], [9.55, 2.99, 1.48], [2.61, 2.65, 6.96], [7.71, 10.03, 2.82], [3.7, 2.71, 3.6], [6.3, 7.31, 3.09], [8.44, 8.74, 5.23], [2.51, 4.36, 0.92], [1.83, 4.98, 8.17], [9.26, 7.32, 1.91], [10.7, 3.92, 6.66], [8.32, 5.03, 3.7], [0.83, 0.63, 8.02], [9.87, 9.21, 10.89], [6.49, 3.22, 3.05], [3.23, 0.67, 1.79], [8.65, 6.47, 10.23], [3.91, 7.23, 0.96], [3.63, 7.11, 3.97], [6.52, 10.6, 8.46], [8.46, 1.66, 3.8], [5.54, 9.43, 6.11], [9.1, 3.64, 8.59], [1.02, 6.01, 10.29], [10.73, 7.89, 7.35], [4.97, 9.44, 2.22], [2.44, 8.3, 6.38], [4.41, 5.14, 2.43], [6.08, 5.26, 0.49], [8.95, 6.37, 6.45], [9.89, 1.4, 6.02], [8.01, 3.64, 5.79], [2.83, 0.48, 5.6], [0.27, 9.96, 5.51], [4.79, 8.4, 8.94], [10.72, 0.45, 2.95], [7.06, 8.45, 0.46], [1.38, 2.25, 1.92], [0.16, 5.14, 2.35], [6.62, 4.62, 8.36], [7.33, 7.96, 7.73], [1.27, 9.45, 1.76], [10.84, 3.1, 4.0], [5.12, 0.5, 4.02], [4.98, 4.76, 5.04], [1.02, 3.0, 9.76]]}}, "density": {"method": "The volume that VASP's r²SCAN+rVV10 gave after the learned potential's quench.", "known_error": "It was 4% from the measured density (root mean square) in 45 oxide glasses and dense films.", "g_per_cm3": 4.49}, "thermal_conductivity": {"method": "Calculated by the harmonic theory of Allen and Feldman, in r²SCAN+rVV10 without spin, by our plane-wave PAW DFT code. That relaxed the cell's atoms again at its volume, to 0.003 eV/Å, and found its force constants by perturbation theory, at 500 eV and Γ. They were interpolated to 4×4×4 wavevectors, with the long-ranged forces of the Born charges. A mode's diffusivity sums its couplings to the others by the heat flux, and we gave that sum's delta function a Gaussian's standard deviation of 1.2 meV, which is four spacings of the lower half of the modes. The modes have Bose–Einstein statistics, and the structure is frozen at every temperature. Anharmonicity, the long free paths of sound waves, any electrons' heat and a film's interfaces are left out.", "known_error": "It usually reads low, and it failed its check on films. For about 55 bulk oxide glasses at room temperature, it gave a median 0.8 of the measured value, and 0.65 to 1.1 for eight in ten. About a quarter of those were measured as diffusivities, which we multiplied by our own heat capacities. For 19 oxide and nitride films the median was 0.8 too, but that range was 0.5 to 1.6, and it predicted the changes between one laboratory's films no better than assuming none. In–Zn and In–Ga–Zn oxides read 0.45 to 0.75, and no oxide of Hf or Zr could be checked. Other temperatures are nearly unchecked, and the cold values can be much lower still, as Si₃N₄'s was at 100 K.", "cautions": ["Some of these results are doubtful; see the notes after them."], "at_300_k_w_per_m_k": 0.92, "along_x_y_and_z_at_300_k_w_per_m_k": [0.991, 0.89, 0.879], "by_temperature_w_per_m_k": {"100 K": 0.425, "150 K": 0.608, "200 K": 0.746, "250 K": 0.847, "300 K": 0.92, "400 K": 1.01, "500 K": 1.07, "600 K": 1.1}, "notes_on_the_results": {"cautions": ["In this cell, some interpolated modes away from Γ are imaginary, and are left out."]}}, "dielectric_response": {"method": "Perturbation theory in r²SCAN+rVV10 by our DFT code, on a shifted 2×2×2 mesh, with the ions' part from the harmonic modes at Γ. One soft mode can dominate that part in a cell.", "known_error": "These weren't themselves checked against measurements. In 356 oxide cells both constants were a median 2% above those of a method in VASP, whose static constant erred by about 25% against measured oxides. That one was 1.6 to 1.8 times too high for five of nine films with much La or Zr, and only 0.4 to 0.6 of the four highest measured constants, those of Nb₂O₅, SrTa₂O₆, LaLuO₃ and a bismuth borate.", "electronic_dielectric_constant": 3.35, "static_dielectric_constant": 17.1, "mean_born_charges_e": {"Al": 2.71, "La": 3.97, "O": -2.08}}, "run_times": ["r²SCAN+rVV10 relaxation, perturbation theory with a field and Allen–Feldman sums in our DFT code (100 atoms): 488 s on 16 vCPUs (AMD EPYC)."]}